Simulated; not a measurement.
{"property": "adsorption energy", "adsorbate": "GeCl4", "adsorbate_name": "germanium tetrachloride", "adsorbate_formula": "Cl4Ge", "surface": "Ir(111), with a quarter layer of O in fcc hollows (2×2)", "series": ["Adsorption of the compounds MCl4 on Ir(111), with a quarter layer of O in fcc hollows (2×2), changing the central atom M"], "definition": "The energy of the slab with one adsorbate, less those of the relaxed clean slab and the free adsorbate, so that a negative one means binding. It has no zero-point, thermal or spin–orbit term.", "method": "Plane-wave PAW DFT, with a dipole correction and Gaussian smearing of 0.2 eV, extrapolated to none. r²SCAN+rVV10 relaxed the slabs at a cutoff of 570 eV with a shifted 2×2 mesh, and their energies are single points with a shifted 3×3 mesh. rev-vdW-DF2 and vdW-DF2 each relaxed the lowest structure and its references again, with no search of its own (so a looser form may be lower in it) and with the slab scaled to its own lattice, at 510 eV (570 for vdW-DF2). The free adsorbate is in a box, at Γ with 0.01 eV of smearing. The DFT code's cutoffs are the middle of a smooth edge, and its single points have its search for lower electronic states. The slab's runs have no spin.", "slab": "The slab was cut from the bulk crystal, with 4 atomic layers. The lowest 2 are held at the bulk's places. Its cell has 64 Ir and 4 O, and one adsorbate on one side, which is 0.98 per nm².", "search": "The learned potential PET-MAD with D3 and another learned potential proposed poses from 208 starts and 48 further moves. DFT took a few steps in 10 trials, and went on to relax 6. The search was for the whole molecule, and didn't look for its reactions, whose products may lie much lower. Starts were put in contact, so a barrier may lie between the gas and a structure here.", "known_errors": "This sort of face wasn't checked against measurements. On others r²SCAN+rVV10 mostly bound small adsorbates too strongly, with mean errors of 23% for atoms, radicals and CO on bare metals, 31% for other molecules there and 41% on bare conducting compounds. Against the RPA on its own structures, on Cu, Ru, Mo and TiN, r²SCAN+rVV10 bound molecules more strongly by 0.42 eV on average (44%, in 38 cases), and atoms and radicals by 0.45 eV (12%, in 17). rev-vdW-DF2 did so by 21% and 13%. In 70 random cases, two searches that were at least as thorough as this one differed by over 0.05 eV in five (by up to 1.2 eV, or about 50%), and in a sixth only one of them found a minimum with the molecule whole. So a lower structure is missed in a few per cent or more. In 25 cases, 1.3 to 2 times the area moved the energy by 0.02 eV on average (1%), and 0.19 at most. On ten metallic faces two more held layers moved CO's and O's energies by 0.06 eV on average (2%), and by 0.13 at most. ", "adsorption_energy_eV": {"r²SCAN+rVV10": -0.87, "rev-vdW-DF2": -0.66, "vdW-DF2": null}, "why_null": {"vdW-DF2": "It didn't keep this form in that functional. It is split into Cl3Ge (bonded to the surface's O) and Cl (bonded to the surface's Ir). Within the adsorbate 1 Ge–Cl bond opened. Within the slab 1 Ir–O bond opened."}, "agreement": "The 2 functionals agree on the sign. They span 0.21 eV, or 24% of r²SCAN+rVV10's value.", "lower_product_from_another_start": {"about": "So in r²SCAN+rVV10 the whole adsorbate is at best metastable. The barrier to this wasn't calculated and may be high, and other products may lie lower.", "binding": "It is split into ClGe (bonded to the surface's Ir) and 3 × Cl (bonded to the surface's Ir). Within the adsorbate 3 Ge–Cl bonds opened.", "energy_from_the_same_zero_eV": {"r²SCAN+rVV10": -2.56, "rev-vdW-DF2": -2.28, "vdW-DF2": -1.45}}, "log10_of_the_desorption_rate_per_s": {"about": "Only an estimate, which takes the binding energy for the barrier. Its prefactor of 1e16 per second is assumed, and could be off by two or three powers of ten. Each 0.1 eV of error in the energy is about another, and r²SCAN+rVV10 mostly binds too strongly, so the true rate is probably higher, and may lie outside the range. A reaction may come first.", "150 °C": {"r²SCAN+rVV10": 6, "range_over_the_functionals": [6, 8]}, "300 °C": {"r²SCAN+rVV10": 8, "range_over_the_functionals": [8, 10]}}, "in_r²SCAN+rVV10": {"geometry": {"about": "A bond here is a distance within 0.4 Å of the sum of two covalent radii, or 0.3 Å with H.", "binding": "1 of its Cl is bonded to 1 Ir of the surface; its Ge is bonded to 1 O of the surface.", "bonds_to_the_surface": {"adsorbate Cl (which had bonds to 1 Ge) to surface Ir": {"ang": [2.4], "bond_index_ICOBI": [0.36]}, "adsorbate Ge (which had bonds to 4 Cl) to surface O (which had bonds to 3 Ir)": {"ang": [1.93], "bond_index_ICOBI": [0.48]}}, "height_of_its_lowest_Cl_over_the_outermost_O_ang": 1.15, "its_most_changed_bonds_free_and_adsorbed_ang": {"Ge–Cl": [[2.114, 2.461], [2.115, 2.168], [2.115, 2.167], [2.115, 2.164]]}, "largest_move_in_the_slab_but_for_H_ang": {"O": 0.13}, "shortest_distance_to_its_periodic_images_ang": 6.98}, "parts_of_the_energy_eV": {"straining_the_slab": 0.3, "straining_the_adsorbate": 1.59, "joining_the_two_in_those_shapes": -2.76}, "rVV10's_term_within_the_whole_eV": -0.64, "bader_charges_e": {"net_on_the_adsorbate's_atoms": 0.08, "at_its_closest_bonds_before_and_after": {"adsorbate Cl (which had bonds to 1 Ge)": [-0.49, -0.43], "surface Ir": [-0.06, 0.09], "adsorbate Ge (which had bonds to 4 Cl)": [1.98, 1.99], "surface O (which had bonds to 3 Ir)": [-0.83, -1.04]}}, "dipole_of_the_free_adsorbate_debye": 0.0, "work_function_clean_and_covered_eV": [5.76, 6.1], "d_band_centre_of_the_clean_site_from_the_fermi_level_eV": {"Ir": -2.27}, "vibrations": {"about": "Harmonic and unscaled. The slab is fixed but for atoms bonded to the adsorbate (unless 6.5 or more times as heavy as their partner), so some modes are partly the slab's. The zero-point change is with all of it fixed. The adsorbed list has only modes with over 12% of their kinetic energy on the adsorbate, so it may lack the Ge–O stretching against the surface, in which mostly the slab's lighter atom moves. Modes against the surface are rough, and those under 100 cm⁻¹ aren't listed.", "free_per_cm": [450, 448, 448, 387, 168, 168, 168, 123, 123], "adsorbed_per_cm": [429, 407, 395, 388, 349, 280, 202, 180, 171, 147, 138, 131, 126, 105], "change_of_zero_point_energy_on_adsorption_eV": 0.01}, "other_relaxed_structures": [{"binding": "1 of its Cl is bonded to 1 Ir of the surface.", "closest_bonds": ["adsorbate Cl (which had bonds to 1 Ge) to surface Ir, 2.56 Å"], "energy_from_the_same_zero_eV": -0.79}, {"binding": "Its Ge is bonded to 1 Ir of the surface; 3 of its Cl are each bonded to 1 Ir of the surface.", "closest_bonds": ["adsorbate Ge (which had bonds to 4 Cl) to surface Ir, 2.42 Å", "adsorbate Cl (which had bonds to 1 Ge) to surface Ir (which had 1 O among its neighbours), 2.44 Å"], "energy_from_the_same_zero_eV": -0.76}], "structure": {"about": "In Å, from the slab's nearest atom, with z along the outward normal.", "cell_ang": [[10.844, 0.0, 0.0], [-5.422, 9.391, 0.0], [0.0, 0.0, 29.0]], "adsorbate": ["Ge -0.32 -0.16 1.90", "Cl -1.13 -0.58 3.86", "Cl 1.56 -1.22 2.05", "Cl -0.25 2.00 2.01", "Cl -2.33 -1.33 1.10"], "nearest_atoms_of_the_slab": ["O 0.00 0.00 0.00", "Ir -2.60 -1.50 -1.28", "Ir -1.33 0.88 -1.36", "Ir 0.10 -1.59 -1.36", "O -5.34 0.05 -0.08", "O -2.63 -4.65 -0.07", "Ir 0.09 3.16 -1.35", "Ir 2.78 -1.51 -1.36", "Ir -3.95 0.88 -1.30", "Ir -1.22 -3.86 -1.30", "Ir 1.49 0.86 -1.34", "Ir -5.35 -1.58 -1.28", "Ir -4.04 -3.84 -1.29"]}}, "as_the_other_functionals_relaxed_it": {"rev-vdW-DF2": {"lattice_longer_by_percent": 0.6, "bond_from_its_Cl_to_Ir_ang": 2.39}}, "orbital_levels_from_the_vacuum_eV": {"about": "An empty level within 1.2 eV of the vacuum is left out.", "r²SCAN+rVV10": {"free_adsorbate": {"highest_filled": -8.57, "lowest_empty": -3.28}}}, "runs_below": "They are those on the slab with its adsorbate, and any that ran out of memory. The references' had like inputs, and are left out with their warnings. The first steps were stopped after six on purpose, which the DFT code can call a failure.", "run_times": ["relaxations with a learned potential, and not DFT (73 atoms): 16 s on one shared H100.", "search for poses with the learned potential PET-MAD-S 1.6.0 and D3 (73 atoms): 854 s on 16 vCPUs (AMD EPYC).", "r²SCAN+rVV10 first steps from several poses in the DFT code, 3 runs (73 atoms): 459 to 1,100 s each on 8 vCPUs (AMD EPYC).", "r²SCAN+rVV10 relaxation, 6 runs (73 atoms): 186 to 1,686 s each on 8 vCPUs (AMD EPYC, Intel Xeon).", "r²SCAN+rVV10 forces at displaced structures, for vibrations, in the DFT code (73 atoms): 5,963 s on 8 vCPUs (Intel Xeon).", "r²SCAN+rVV10 single point, 5 runs (73 atoms): 410 to 1,303 s each on 8 vCPUs (AMD EPYC, Intel Xeon).", "rev-vdW-DF2 relaxation, 2 runs (73 atoms): 119 to 207 s each on 8 vCPUs (AMD EPYC).", "rev-vdW-DF2 single point, 2 runs (73 atoms): 144 to 288 s each on 8 vCPUs (Intel Xeon).", "vdW-DF2 relaxation, 2 runs (73 atoms): 224 to 436 s each on 8 vCPUs (AMD EPYC).", "vdW-DF2 single point, 2 runs (73 atoms): 119 to 142 s each on 16 vCPUs (Intel Xeon)."]}